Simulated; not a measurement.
{"what": "the Mo 3d XPS line, atom by atom", "series": ["the Mo 3d line in this stack, by the atom's bonds and depth, with typical atoms of the commonest and the most unlike bondings", "the Mo 3d line of Mo in each bonding at an interface, from that of the Mo electrode there, by the stack"], "stack": "monoclinic HfO₂(010) between Mo(110) electrodes with 5.6 more O per nm²", "model": "The clean cell has 255 atoms and an area of 107 Å², with sides of 10.6 and 10.2 Å. It repeats the electrode and the oxide with no vacuum, so it's a shorted capacitor with two interfaces, whose outer planes of metal are 21.5 Å apart. The electrode is 5 atomic planes of bcc Mo(110). It's strained by +2.5% and −1.0% in the plane, to fit the oxide, which has r²SCAN's lattice. The oxide has 6 O atoms beyond its formula for each interface. From interface 1 to 2, its planes of 8 cations have 14, 16, 16, 16, 16, 16, 16 and 14 O atoms before, between and after them. The learned potential PET-MAD annealed its faces from 2200 K, with springs that kept the electrode whole and the layers from mixing. r²SCAN took the lowest of 3 such stacks, tried 14 local disturbances on it (none of the last round lowered it by over 0.06 eV), and relaxed its atoms and period. It is one model, and a real interface has many structures.", "method": "XPS binding energies by ΔSCF in VASP 6.6.1, with plane waves to 420 eV and PAW potentials, in the meta-GGA r²SCAN, the meta-GGA LAK and the GGA PBEsol, each self-consistent. A binding energy is the total energy with one core electron taken from one atom, less the ground state's, with the atoms held. The valence electrons relax about the hole. The hole is spherical and has no spin, and the other core electrons are frozen, so there are no multiplets, spin–orbit splittings, satellites or widths. The structures were relaxed beforehand in our DFT code's r²SCAN. The runs have the one k-point (¼, ¼, 0), 0.2 eV of Gaussian smearing and no spin. The electron goes to the Fermi level, so the cell stays neutral. The hole's periodic images are removed by this study's own model of a Gaussian charge between grounded plates, with the oxide's calculated optical permittivity. The metal's electrons screen the hole, partly on its own atom, whose gain is counted in the bands within about 1 eV of the Fermi level. Holes are made only in the metal and within about 5.5 Å of it, since in so small a cell a further one and its images can pull the oxide's conduction band down to the Fermi level. The PAW files are Hf_sv_GW, Mo_sv and O. Where mixing didn't settle, a run went on by direct minimisation, and any error from FEXCP is that first try's.", "known_errors": "Against measurements, this study's HSE06 values (r²SCAN's at metals) were off on average by 0.32 eV (28.4%) in 55 shifts of atoms at interfaces or defects (with the right sign in 50 of the 51 of 0.3 eV or more), 0.33 eV (12.1%) in 16 shifts between layers (with the right sign in 16 of the 16 of 0.3 eV or more) and 0.42 eV (42% of a typical shift of 1 eV) in 38 lines counted from another element's or from a metal's Fermi level. Our marks are 25% with nine right signs in ten for each of the first two groups, and 0.5 eV for the third. By those, the first misses. Without GeO₂'s values, whose miss led us to change Ge's PAW file, the first group was 0.29 eV (26.6%) off, and the first misses. 49 more measured values have no calculated one. A measured peak's assignment to a bonding is itself often inferred, and some were measured on another shell, as Ga's and Ge's 3d. As a test of the frozen core, HSE06's shifts between gas molecules were set against all-electron ΔSCF in PySCF: Mo 3d was, in one shift, 0.33 eV (7%) too large. The oxide's binding energies include this model's interface dipole, and are probably too high: against 18 measurements, such stacks' barriers for electrons in our DFT code's HSE06 were 0.8 eV off on average (25%) with oxidised interfaces and 1.3 eV (42%) with stoichiometric ones, mostly too low. In r²SCAN, in two stacks on Ru, a 4 × 4 mesh of k-points lowered the metal's line by 0.12 to 0.13 eV, which can be most of a metal atom's shift, and six of the oxide's by up to 0.06 eV (6% of a shift of 1 eV). In four stacks, twice the area moved eight of the oxide's lines by −0.07 to +0.12 eV. It raised most those whose hole draws part of an electron into the oxide, as happens where the barrier is low. ", "conventions": "A shift is positive where the binding energy is higher, and counts from a layer's mean line in the clean stack: Mo 3d from that of the electrode. A mean line is that of the layer's regular inner atoms, with their mean initial state and the mean screening of up to three of them. In the oxide they are those 3 to 5.5 Å from the metal, which screens them more than it would a thick film, and so unevenly that this zero is uncertain by a few tenths of an eV. A shift's initial-state part is that of the core's Kohn–Sham level in the ground state, and its final-state part is the rest, which comes from how the hole is screened. Each binding energy is calculated as a difference from the same line in a gas, and put on an absolute scale by the measured Mo 3d₅/₂ at 233.9 eV in Mo(C₅H₅)₂H₂ (as given in Wiebelhaus, Inorg. Chem.). A shift uses no measured value. Bader charges are our DFT code's, in r²SCAN, without the hole. Atoms keep their numbers in the clean stack. A depth counts from the plane that divides two layers, which an interface's own atoms can lie on either side of.", "mean_lines": [{"line": "Mo 3d", "layer": "electrode", "inner_atoms": 15, "of_which_a_hole_counts_in_the_mean": 1, "shift_eV": "the zero", "Mo 3d₅/₂ binding energy from the Fermi level, eV": {"r²SCAN": 228.13, "LAK": 228.19, "PBEsol": 228.18}, "standard_deviation_of_their_initial_state_shifts_in_PBEsol_eV": 0.03}], "atoms_with_a_hole": [{"atom": "Mo46", "place": "2.2 Å into the electrode from the electrode's outer plane at interface 1", "bonds_angstrom": {"Mo72": 2.554, "Mo61": 2.627, "Mo42": 2.703, "Mo51": 2.72, "Mo47": 2.721, "Mo31": 2.754, "Mo48": 2.799, "Mo55": 2.826, "Mo43": 3.131, "Mo37": 3.157, "Mo67": 3.171, "Mo60": 3.177, "Mo49": 3.228}, "bader_charge": 0.04, "Mo 3d shift, eV": {"r²SCAN": -0.06, "LAK": -0.05, "PBEsol": -0.07}, "parts_of_PBEsol's_shift_eV": {"initial_state": -0.1, "final_state": 0.03}, "Mo 3d₅/₂ binding energy from the Fermi level, eV": {"r²SCAN": 228.08, "LAK": 228.14, "PBEsol": 228.12}}, {"atom": "Mo71", "place": "in the electrode's outer plane at interface 1", "bonds_angstrom": {"Mo54": 2.569, "Mo58": 2.601, "Mo64": 2.631, "Mo70": 2.643, "Mo67": 2.742, "Mo75": 2.88, "Mo48": 3.052, "Mo57": 3.057, "Mo66": 3.168, "Mo68": 3.187, "Hf84": 3.517}, "bader_charge": 0.01, "Mo 3d shift, eV": {"r²SCAN": -0.37, "LAK": -0.37, "PBEsol": -0.35}, "parts_of_PBEsol's_shift_eV": {"initial_state": -0.24, "final_state": -0.11}, "Mo 3d₅/₂ binding energy from the Fermi level, eV": {"r²SCAN": 227.77, "LAK": 227.82, "PBEsol": 227.83}}, {"atom": "Mo61", "place": "in the electrode's outer plane at interface 1", "bonds_angstrom": {"O247": 2.004, "Mo67": 2.566, "Mo64": 2.621, "Mo46": 2.627, "Mo49": 2.69, "Mo62": 2.699, "Mo73": 2.97, "Mo48": 3.014, "Mo72": 3.098, "Mo65": 3.162, "Mo47": 3.181}, "bader_charge": 0.4, "Mo 3d shift, eV": {"r²SCAN": -0.18, "LAK": -0.19, "PBEsol": -0.16}, "parts_of_PBEsol's_shift_eV": {"initial_state": -0.04, "final_state": -0.12}, "Mo 3d₅/₂ binding energy from the Fermi level, eV": {"r²SCAN": 227.96, "LAK": 228.0, "PBEsol": 228.03}}, {"atom": "Mo69", "place": "in the electrode's outer plane at interface 1", "bonds_angstrom": {"O82": 2.036, "O78": 2.222, "Mo68": 2.583, "Mo73": 2.645, "Mo52": 2.69, "Mo56": 2.702, "Mo55": 3.066, "Mo53": 3.228, "Mo74": 3.236, "Mo64": 3.255}, "bader_charge": 0.52, "Mo 3d shift, eV": {"r²SCAN": 0.18, "LAK": 0.15, "PBEsol": 0.18}, "parts_of_PBEsol's_shift_eV": {"initial_state": 0.33, "final_state": -0.15}, "Mo 3d₅/₂ binding energy from the Fermi level, eV": {"r²SCAN": 228.31, "LAK": 228.34, "PBEsol": 228.36}}, {"atom": "Mo6", "place": "in the electrode's outer plane at interface 2", "bonds_angstrom": {"O254": 2.05, "O253": 2.225, "O252": 2.253, "Mo3": 2.604, "Mo5": 2.636, "Mo20": 2.728, "Mo24": 2.76, "Mo21": 3.135, "Mo2": 3.143, "Mo23": 3.187}, "bader_charge": 0.75, "Mo 3d shift, eV": {"r²SCAN": 0.41, "LAK": 0.38, "PBEsol": 0.4}, "parts_of_PBEsol's_shift_eV": {"initial_state": 0.57, "final_state": -0.17}, "Mo 3d₅/₂ binding energy from the Fermi level, eV": {"r²SCAN": 228.54, "LAK": 228.56, "PBEsol": 228.59}}, {"atom": "Mo3", "place": "in the electrode's outer plane at interface 2", "bonds_angstrom": {"O253": 2.162, "O242": 2.468, "Mo6": 2.604, "Mo21": 2.637, "Mo29": 2.682, "Mo2": 2.719, "Mo15": 2.775, "Mo12": 2.875, "Mo20": 3.029, "Mo7": 3.162, "Mo30": 3.166}, "bader_charge": 0.39, "Mo 3d shift, eV": {"r²SCAN": -0.05, "LAK": -0.07, "PBEsol": -0.04}, "parts_of_PBEsol's_shift_eV": {"initial_state": 0.14, "final_state": -0.18}, "Mo 3d₅/₂ binding energy from the Fermi level, eV": {"r²SCAN": 228.08, "LAK": 228.12, "PBEsol": 228.14}}, {"atom": "Mo38", "place": "4.4 Å into the electrode from the electrode's outer plane at interface 2", "bonds_angstrom": {"Mo55": 2.669, "Mo25": 2.705, "Mo45": 2.716, "Mo39": 2.721, "Mo58": 2.726, "Mo28": 2.733, "Mo34": 2.777, "Mo42": 2.813, "Mo30": 3.169, "Mo43": 3.176, "Mo22": 3.182, "Mo41": 3.185, "Mo52": 3.189, "Mo60": 3.203}, "bader_charge": -0.01, "Mo 3d shift, eV": {"r²SCAN": -0.01, "LAK": -0.01, "PBEsol": -0.01}, "parts_of_PBEsol's_shift_eV": {"initial_state": -0.01, "final_state": 0.0}, "Mo 3d₅/₂ binding energy from the Fermi level, eV": {"r²SCAN": 228.13, "LAK": 228.18, "PBEsol": 228.18}}], "agreement_of_the_functionals_on_those_shifts": {"margin": 0.1, "all methods": {"on_each_atom's_sign": {"agree": 4, "disagree": 0, "too_close_to_tell": 3}, "on_each_pair's_order": {"agree": 17, "disagree": 0, "too_close_to_tell": 4}}, "LAK against r²SCAN": {"on_each_atom's_sign": {"agree": 4, "disagree": 0, "too_close_to_tell": 3}, "on_each_pair's_order": {"agree": 18, "disagree": 0, "too_close_to_tell": 3}, "mean_difference": -0.0114, "mean_absolute_difference_as_percent_of_the_mean_size": 7.9, "mean_absolute_difference_in_changes_between_atoms_as_percent_of_their_mean_size": 6.4}, "PBEsol against r²SCAN": {"on_each_atom's_sign": {"agree": 4, "disagree": 0, "too_close_to_tell": 3}, "on_each_pair's_order": {"agree": 17, "disagree": 0, "too_close_to_tell": 4}, "mean_difference": 0.00429, "mean_absolute_difference_as_percent_of_the_mean_size": 5.6, "mean_absolute_difference_in_changes_between_atoms_as_percent_of_their_mean_size": 5.1}}, "PBEsol's initial-state shifts of all the Mo atoms, with no hole": [{"layer": "electrode", "bonded_to": "ten Mo and one Hf", "atoms": 1, "mean_eV": -0.24}, {"layer": "electrode", "bonded_to": "13 Mo", "atoms": 1, "mean_eV": -0.1}, {"layer": "electrode", "bonded_to": "14 Mo", "atoms": 44, "mean_eV": -0.02, "range_eV": [-0.13, 0.04]}, {"layer": "electrode", "bonded_to": "ten Mo and one O", "atoms": 5, "mean_eV": 0.04, "range_eV": [-0.05, 0.18]}, {"layer": "electrode", "bonded_to": "ten Mo and two O", "atoms": 2, "mean_eV": 0.22, "range_eV": [0.2, 0.24]}, {"layer": "electrode", "bonded_to": "nine Mo and one O", "atoms": 1, "mean_eV": 0.06}, {"layer": "electrode", "bonded_to": "nine Mo and two O", "atoms": 5, "mean_eV": 0.27, "range_eV": [0.14, 0.38]}, {"layer": "electrode", "bonded_to": "eight Mo and two O", "atoms": 8, "mean_eV": 0.21, "range_eV": [0.03, 0.4]}, {"layer": "electrode", "bonded_to": "eight Mo and three O", "atoms": 3, "mean_eV": 0.6, "range_eV": [0.55, 0.69]}, {"layer": "electrode", "bonded_to": "seven Mo and three O", "atoms": 3, "mean_eV": 0.53, "range_eV": [0.44, 0.58]}, {"layer": "electrode", "bonded_to": "six Mo and three O", "atoms": 2, "mean_eV": 0.67, "range_eV": [0.63, 0.7]}], "median minutes for one hole on 32 CPUs, with each functional starting from the last one's orbitals": {"PBEsol": 11.1, "r²SCAN": 8.2, "LAK": 9.7}, "run_times": ["single points of the ground state in VASP, in PBEsol, then r²SCAN, then LAK (255 atoms): 2,354 s on 32 vCPUs (AMD EPYC).", "single points with a core hole in VASP, in PBEsol, then r²SCAN, then LAK, 7 runs (255 atoms): 1,457 to 2,640 s each on 32 vCPUs (AMD EPYC, Intel Xeon)."]}